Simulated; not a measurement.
{"property": "binding of a point defect to a dislocation", "host": "InP", "host_structure": "zinc-blende", "dislocation": "90° Shockley partial", "burgers_vector": "1/6⟨112⟩, 2.41 Å long", "line": "⟨110⟩", "glide_plane": "{111}", "core": "P core", "form": "glide set, with the double-period reconstruction", "defect": "interstitial Be", "series": ["Interstitials at the 90° Shockley partial (P core; double period) in InP, by defect", "Interstitial Be at the dislocations of InP, by dislocation"], "definition": "The defect's energy in the perfect crystal less that at its best place found at the core, each over the same cell without it, so that a positive value means attraction. The defect is defined by the atoms added and removed, and may take any shape. The main value has the Fermi level at the middle of each method's own gap, and on each side the charge that HSE06 makes stable there, among those found. The cores' own bands keep their filling.", "cell": "A periodic cell of 576 atoms, 16.7 Å long along the line, has two straight dislocations of opposite sign, joined by a ribbon of intrinsic stacking fault. Each lies 20 Å from the nearest other, and the cell was strained to cancel its mean stress, except along the line. The two cores are chemically unlike, and can carry opposite charges, which shifts each one's electrostatic potential. One dislocation takes the defect.", "method": "Plane-wave PAW DFT in our DFT code, at 0 K, with no vibrations or spin–orbit coupling. Every run has a cutoff of 330 eV (the middle of its fade, and below the program's default for many elements) and Gaussian smearing of 0.01 eV. r²SCAN relaxed the structures, at its own lattice. The values in HSE06 and a dielectric-dependent r²SCAN hybrid (10.3% exact exchange, which is 1/ε∞ in r²SCAN) are single points on those. Each supercell's energy follows our DFT code's search for lower electronic states, magnetic ones included. The reference is a perfect supercell of 576 atoms with the same length along the line. Forces are under 0.02 eV/Å, at the k-point (¼, ¼, ¼). Charged cells have Kumagai and Oba's correction, with r²SCAN's static permittivity (a mean of 12.7), and the two cells are aligned by the potential at the atoms farthest from the cores. A charge counts only where our own test finds its carriers bound to the defect, and not spread through the cell or along a core. A carrier that only a hybrid's own relaxation would trap is missed.", "search": "At the core the learned potential PET-MAD made 96 relaxations, from unlike hollows and other places and from random leaps. At each charge of the main search another learned potential relaxed 76 starts. In 160 more in all, the interstitial had changed places with a near atom. DFT relaxed 29 structures: the lowest of those, and at other charges its own lowest and some with a bond opened, and some for their likeness to the crystal's best, and some from forms that were found for like defects or in other cells. The perfect crystal was searched likewise, with 6 in DFT.", "known_errors": "This kind of calculation missed its small check against measurements. In Si, r²SCAN binds neutral O 44% and neutral B 90% more strongly than measured, and neutral Au 53% more weakly, though measurements average over sites. A weaker check of sites, mostly against images of nitride alloys, passed with 9 of 10: in eight cases in GaN, AlN and diamond (four from one experiment) r²SCAN puts the solute on the observed side of the core, as its size alone would, and in GaN it picks the dislocation that gathers more Al, but not the one that gathers more Mg. Binding energies in other hosts, and the charge levels, are unchecked. In 15 repeats, a cell with 1.8 times the atoms changed r²SCAN's binding by 0.025 eV (3%) on average, and by up to 0.08 eV (20%) for a charged dopant in GaAs. In 5, a longer line changed it by 0.016 eV (1%) on average. In 29 random cases, two searches from different seeds, one twice as wide and neither with exchanges of atoms, gave main values within 0.05 eV in 25. For a vacancy and an interstitial in SiC they differed by 0.6 and 0.7 eV (19 and 66%). In 6 cases the energy at some charge differed by over 0.1 eV, so the other charges and the levels are less sure. On 67 bindings in 14 semiconductors, r²SCAN in VASP differed by 0.024 eV (2%) on average, and at most by 0.18 eV (43%), for Cu in InP. That leaves out five in which VASP ended in another spin state, and those in which it gave no value. In 58 tests of r²SCAN, PBEsol and RPBE on small cells, these settings gave forces within 0.5% of those at 600 eV with the default cores.", "charge": {"at_the_core": 0, "in_the_perfect_crystal": 2}, "binding_energy_eV": {"r²SCAN": 1.28, "HSE06": 1.14, "dielectric-dependent r²SCAN hybrid": 1.35}, "by_charge": {"+2": {"r²SCAN at the core": "3 P at 2.18–2.23 Å, 0.0 μB, and metastable, as freeing carriers to a band gains 0.40 eV", "r²SCAN in the perfect crystal": "3 P at 2.22 Å, 0.0 μB"}, "+1": {"r²SCAN at the core": "3 P at 2.17–2.23 Å, 1.0 μB, and metastable, as freeing carriers to a band gains 1.13 eV", "r²SCAN in the perfect crystal": "3 P at 2.25 Å, 1.0 μB, and metastable, as freeing carriers to a band gains 0.12 eV"}, "0": {"r²SCAN at the core": "2 P at 1.96–1.97 Å, 0.0 μB", "r²SCAN in the perfect crystal": "leaves electrons in a band"}, "−2": {"r²SCAN at the core": "2 P + 1 In at 2.04–2.38 Å, 0.0 μB", "r²SCAN in the perfect crystal": "not calculated"}, "−3": {"r²SCAN at the core": "3 P at 2.03–2.18 Å, 1.0 μB, but not stable while the clean core is neutral, so the core itself may hold these carriers", "r²SCAN in the perfect crystal": "not calculated"}}, "charge_levels": {"about": "Transitions between the charges that count, in eV above the perfect crystal's valence edge, so with no shallow, hydrogen-like ones. HSE06 has only the charges that r²SCAN makes stable, or nearly so, in or near its gap, at the core or in the crystal. The core's are given only within the window in which the clean core stays neutral, as judged by the clean array's bands and by opening a bond to trap two carriers. Here it's narrowed by a deeper trap, which separate runs found by relaxing a guest's charged form without the guest.", "r²SCAN": {"crystal's_gap": 1.03, "in_the_perfect_crystal": "none found", "window": [0.49, 0.97], "at_the_core": "none found", "binding_eV_with_the_Fermi_level_at_the_window's_ends": [3.16]}, "HSE06": {"crystal's_gap": 1.36, "in_the_perfect_crystal": "none found", "window": [0.55, 1.23], "at_the_core": {"0/−2": 0.72}, "binding_eV_with_the_Fermi_level_at_the_window's_ends": [0.88, 3.25]}}, "by_place": {"about": "r²SCAN's binding at each unlike place that it relaxed, with the charge +2 there and in the perfect crystal. It leaves out 5 where the defect didn't hold that charge or the other dislocation changed, which may be lower.", "columns": ["x from the core's middle (Å)", "y", "the clean site's volume (% over the crystal's)", "nearest atoms", "binding (eV)"], "rows": [[-6.0, -1.0, -0.7, "3 P at 2.18–2.23 Å"], [-3.6, 6.7, 1.7, "3 P at 2.22–2.23 Å"], [-5.9, 2.4, 2.4, "3 P at 2.19–2.31 Å"], [-5.9, 2.4, 2.0, "3 P at 2.19–2.33 Å"]]}, "structures_in_r²SCAN": {"about": "Of the main states. Atoms are given in Å from the guest, with z along the line, and at the core y normal to {111}. The crystal's nearest neighbours are 2.56 Å apart. An interstitial's clean site is the six nearest atoms of the clean cell. A Löwdin charge depends on its basis, and suits only a comparison of the two places.", "clean_core": {"period_ang": 8.35, "in_8.35_ang_of_line": {"rings_of_3_4_5_or_7_atoms": {"5": 4, "7": 8}, "atoms_without_their_four_usual_neighbours": {"P bonded to 3 In and 1 P": 4}}, "shortest_and_longest_bonds_ang": {"In–P": [2.49, 2.71], "P–P": [2.24, 2.24]}, "least_and_greatest_bond_angle_deg": [92, 133]}, "at_the_core": {"ang_from_the_core's_middle": 1.7, "side": "level with its middle", "clean_site's_Voronoi_volume_percent_over_the_crystal's": -0.3, "nearest_atoms": "2 P at 1.96–1.97 Å", "host_atoms_that_moved_over_0.3_bonds": 1, "Lowdin_charge_e": 1.36, "moment_added_to_the_cell_muB": 0.0, "atoms": ["Be 0.00 0.00 0.00", "P 1.82 -0.05 0.73", "P -1.72 -0.10 -0.97", "In -2.60 0.96 1.26", "In 2.71 0.95 -1.47", "In 1.88 -2.61 0.79", "In -1.70 -2.65 -1.18", "In -0.96 1.03 -3.12", "P -0.54 -3.36 0.96", "P 1.39 0.05 -3.48", "P -1.68 3.36 0.88", "In 2.66 1.02 2.88", "P 2.17 3.47 -1.34", "In 0.86 4.21 0.77", "In -1.79 -2.58 3.08", "P -2.49 -0.09 3.74", "In 1.75 -2.51 -3.41"]}, "in_the_perfect_crystal": {"nearest_atoms": "3 P at 2.22 Å", "host_atoms_that_moved_over_0.3_bonds": 0, "Lowdin_charge_e": 1.46, "moment_added_to_the_cell_muB": 0.0, "charge_correction_eV": 0.22, "atoms": ["Be 0.00 0.00 0.00", "P 1.92 0.99 -0.51", "P -0.30 -2.14 -0.51", "P -1.41 0.99 1.40", "In 2.28 -1.61 -0.56", "In 0.98 2.07 1.70", "In -1.63 -1.61 1.70", "P -1.55 1.10 -2.69", "In 0.85 1.96 -2.70", "In -1.56 -1.46 -2.70", "In -2.77 1.96 -0.62", "P -0.30 -2.37 3.69", "P 2.13 1.07 3.69", "P 3.35 -2.37 1.59", "In 2.11 -1.49 3.65"]}}, "run_times": ["r²SCAN relaxation of the host alone in the dipole's cell, with a search for lower electronic states, in our DFT code (576 atoms): 53 s on one H100.", "a search of a defect's sites and shapes, with the learned potential PET-MAD, 2 runs (576 atoms): 192 to 454 s each on 16 vCPUs (AMD EPYC, Intel Xeon).", "r²SCAN relaxation of the defect in the dipole's cell, with a search for lower electronic states, in our DFT code, 29 runs (577 atoms): 49 to 579 s each on one H100.", "relaxations with a learned potential, and not DFT, 13 runs (577 atoms): 6 to 18 s each on one shared H100.", "r²SCAN relaxation of the host after the guest has left, in the dipole's cell, with a search for lower electronic states, in our DFT code, 5 runs (576 atoms): 78 to 668 s each on one H100.", "HSE06 single point of the defect in the dipole's cell, with a search for lower electronic states, in our DFT code, 4 runs (577 atoms): 121 to 138 s each on one H100.", "HSE06 single point of the host alone in the dipole's cell, with a search for lower electronic states, in our DFT code (576 atoms): 114 s on one H100.", "r²SCAN relaxation of carriers that the clean core traps, in the dipole's cell, with a search for lower electronic states, in our DFT code (576 atoms): 789 s on one H100.", "r²SCAN relaxation of carriers that the clean core traps, in the dipole's cell, with a search for lower electronic states, in our DFT code (576 atoms): 63 s on one H200.", "HSE06 single point of carriers that the clean core traps, in the dipole's cell, with a search for lower electronic states, in our DFT code (576 atoms): 121 s on one H100.", "dielectric-dependent r²SCAN hybrid single point of the defect in the dipole's cell, with a search for lower electronic states, in our DFT code (577 atoms): 162 s on one H100.", "dielectric-dependent r²SCAN hybrid single point of the host alone in the dipole's cell, with a search for lower electronic states, in our DFT code (576 atoms): 139 s on one H200.", "r²SCAN relaxation of the host alone in the perfect supercell, with a search for lower electronic states, in our DFT code (576 atoms): 46 s on one H100.", "r²SCAN relaxation of the defect in the perfect supercell, with a search for lower electronic states, in our DFT code, 6 runs (577 atoms): 51 to 409 s each on one H100.", "HSE06 single point of the defect in the perfect supercell, with a search for lower electronic states, in our DFT code, 2 runs (577 atoms): 123 to 148 s each on one H100.", "HSE06 single point of the host alone in the perfect supercell, with a search for lower electronic states, in our DFT code (576 atoms): 111 s on one H200.", "dielectric-dependent r²SCAN hybrid single point of the defect in the perfect supercell, with a search for lower electronic states, in our DFT code (577 atoms): 166 s on one H100.", "dielectric-dependent r²SCAN hybrid single point of the host alone in the perfect supercell, with a search for lower electronic states, in our DFT code (576 atoms): 148 s on one H200."]}